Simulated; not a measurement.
{"formula": "Ba2AgIn4Ga3", "space_group": "P-4m2", "property": "electric field gradients and quadrupole couplings", "method": {"name": "r²SCAN", "program": "dft", "known_error": "In our tests on 74 crystals, 83 quadrupole couplings of various elements lay typically 10% from the measured ones, and within 25% four times in five, though small ones can be far off."}, "notes": ["The gradients are for atoms at rest. Vzz is the tensor's principal value of largest size. A coupling is the size of eQVzz/h, for the isotope's tabulated quadrupole moment Q (Stone, IAEA, INDC(NDS)-0833, 2021). A site's number counts its element's sites in the structure's order.", "Spin–orbit coupling is left out, which can move the gradients at and beside In. In our tests it moved some heavy elements' by next to nothing, and Bi's in Bi₂Se₃ by over half."], "caution": "Some of these results are doubtful; see the notes after them.", "values": {"sites": {"Ba": {"Vzz_1e21_V_per_m2": -3.73, "asymmetry": 0.75, "isotope": "137Ba", "quadrupole_coupling_size_MHz": 21.3, "highest_NQR_line_MHz": 11.6}, "Ag": {"Vzz_1e21_V_per_m2": -4.58, "asymmetry": 0.0}, "In1": {"Vzz_1e21_V_per_m2": -9.0, "asymmetry": 0.0, "isotope": "115In", "quadrupole_coupling_size_MHz": 168, "highest_NQR_line_MHz": 28.0}, "In2": {"Vzz_1e21_V_per_m2": -8.6, "asymmetry": 0.0, "isotope": "115In", "quadrupole_coupling_size_MHz": 161, "highest_NQR_line_MHz": 26.8}, "In3": {"Vzz_1e21_V_per_m2": -1.76, "asymmetry": 0.86, "isotope": "115In", "quadrupole_coupling_size_MHz": 32.8, "highest_NQR_line_MHz": 5.13}, "Ga1": {"Vzz_1e21_V_per_m2": -4.76, "asymmetry": 0.0, "Vzz_axis": "along c", "isotope": "69Ga", "quadrupole_coupling_size_MHz": 19.7, "highest_NQR_line_MHz": 9.85}, "Ga2": {"Vzz_1e21_V_per_m2": -0.65, "asymmetry": 0.61, "Vzz_axis": "along c (towards a neighbouring In)", "isotope": "69Ga", "quadrupole_coupling_size_MHz": 2.71, "highest_NQR_line_MHz": 1.43}}}, "structure": {"cell": {"a": 4.776, "c": 11.559}, "sites": [["Ba", "2g", 0, 0.5, 0.2481], ["Ag", "1a", 0, 0, 0], ["In", "1c", 0.5, 0.5, 0.5], ["In", "1d", 0, 0, 0.5], ["In", "2g", 0, 0.5, 0.8736], ["Ga", "1b", 0.5, 0.5, 0], ["Ga", "2g", 0, 0.5, 0.6361]], "relaxed_in": "r²SCAN", "starting_structure": "a calculated one from the Alexandria database"}, "ground_state": {"method": "r²SCAN", "program": "dft", "energy_above_hull_meV_per_atom": 28, "magnetic_order": "none"}, "notes_on_the_results": {"notes": ["By Löwdin's projections, Ga1's p orbital along the axis of Vzz holds 0.78 electrons, and the two across it 0.71 each on average; Ga2's p orbital along the axis of Vzz holds 0.74 electrons, and the two across it 0.73 each on average. These counts move charge from anions to cations, so they compare only between sites with like neighbours, and to about 0.03 electron. In our tests an imbalance of under 0.2 electron followed the gradient poorly.", "At Ba, Ag, In1, In2 and In3, a coarser mesh of k-points may change the gradient by up to a quarter, or by 0.04 × 10²¹ V/m² where it is small.", "Where the asymmetry is near 1, Vzz's sign and axis say little."]}, "run_times": {"this_property": ["r²SCAN single point with electric field gradients, 2 runs (10 atoms): 18 s (726 k-points) and 37 s (1,440 k-points) on 16 vCPUs (AMD EPYC).", "r²SCAN single point (10 atoms, 384 k-points): 44 s on 4 vCPUs (AMD EPYC).", "Together these used 18 vCPU-minutes."]}}